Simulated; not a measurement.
{"formula": "Sc4GeAsTe2", "space_group": "P2/m", "property": "relaxed structure and formation energy", "method": {"name": "r²SCAN", "program": "dft", "known_error": "On compounds other than oxides and halides in our tests, it missed measured formation enthalpies by 0.06 eV per atom and volumes by 1.6% on average. Its competing phases and elements may have used any of our builds. Put on one zero, their energies agreed within 0.13 meV per atom in nine of ten, but about one magnetic run in fifty ended in another state."}, "notes": ["A learned potential took the relaxation's first steps, and DFT finished it. No distortion of lower symmetry was looked for, except any that an order of spins or orbitals brings, so the crystal may be unstable against one.", "The values with spin–orbit coupling rest on a further run, with no atom moved. All the others leave it out.", "The hull is built from a list of measured and predicted phases of these elements, in the same method. Most of those were relaxed by a learned potential and then loosely by DFT, which in a few left the potential's cell as it was.", "In our tests the cohesive energies of 22 transition metals missed by 0.4 eV per atom on average, and a compound carries its elements' errors in proportion.", "The states at the Fermi level are averaged over about 0.1 eV.", "A label such as Sc1 counts that element's sites, in the structure's order.", "The formation energy is relative to hcp Sc (ferromagnetic in r²SCAN, unlike the real metal; the moments lower that metal by about 40 meV per Sc atom), diamond Ge, black As (not its usual form) and trigonal Te.", "Our list of phases has no other structure of this formula, so none was compared."], "values": {"formation_energy_eV_per_atom": -1.361, "energy_above_hull_meV_per_atom": 14, "cohesive_energy_eV_per_atom": 4.79, "band_gap_eV": 0.0, "states_at_fermi_level_per_eV_per_atom": 0.33, "unenhanced_sommerfeld_coefficient_mJ_per_K2_per_mol_of_atoms": 0.77, "density_g_per_cm3": 5.23, "volume_Å3_per_atom": 23.13, "magnetic_order": "none", "formation_energy_with_spin_orbit_eV_per_atom": -1.357, "band_gap_with_spin_orbit_eV": 0.0, "states_at_fermi_level_with_spin_orbit_per_eV_per_atom": 0.33, "dimensions_of_bonding": 3, "is_polar": false, "nearest_neighbours_Å": {"Sc–Ge": 2.7, "Sc–As": 2.73, "Sc–Te": 2.97}, "neighbours": {"Sc1": "1 Ge at 2.70 Å, 2 As at 2.73 Å, 3 Te (2 at 2.98 and 1 at 3.01 Å) and 3 Sc (2 at 3.69 and 1 at 3.72 Å)", "Sc2": "2 Ge at 2.72 Å, 1 As at 2.74 Å, 3 Te (1 at 2.97 and 2 at 2.99 Å) and 3 Sc (1 at 3.68 and 2 at 3.69 Å)", "Ge": "6 Sc (2 at 2.70 and 4 at 2.72 Å) [octahedron, angles 85 to 95°]", "As": "6 Sc (4 at 2.73 and 2 at 2.74 Å)", "Te1": "6 Sc (2 at 2.97 and 4 at 2.98 Å)", "Te2": "6 Sc (4 at 2.99 and 2 at 3.01 Å)"}, "shortest_distances_of_other_pairs_Å": {"Ge–Ge": 4.0}, "lowest_mixture_of_other_formulas": [{"formula": "Sc2AsTe", "space_group": "P6_3/mmc", "share_of_atoms": 0.5, "formation_energy_eV_per_atom": -1.547, "structure_is_by_analogy": true}, {"formula": "Sc2GeTe", "space_group": "P6_3/mmc", "share_of_atoms": 0.5, "formation_energy_eV_per_atom": -1.204, "structure_is_by_analogy": true}], "energy_above_that_mixture_meV_per_atom": 14}, "structure": {"cell": {"a": 6.928, "b": 4, "c": 7.065, "beta": 109.01}, "sites": [["Sc", "2m", 0.2585, 0, 0.7847], ["Sc", "2n", 0.236, 0.5, 0.2165], ["Ge", "1a", 0, 0, 0], ["As", "1e", 0.5, 0.5, 0], ["Te", "1f", 0, 0.5, 0.5], ["Te", "1g", 0.5, 0, 0.5]], "relaxed_in": "r²SCAN", "before_relaxation": {"source": "a calculated one from the Alexandria database", "space_group": "P2/m", "cell": {"a": 6.938, "b": 4.002, "c": 7.071, "beta": 109.01}, "sites": [["Sc", "2m", 0.2588, 0, 0.7839], ["Sc", "2n", 0.2369, 0.5, 0.2176], ["Ge", "1a", 0, 0, 0], ["As", "1e", 0.5, 0.5, 0], ["Te", "1f", 0, 0.5, 0.5], ["Te", "1g", 0.5, 0, 0.5]]}}, "notes_on_the_results": {"notes": ["Through its 2 As and 3 Te, Sc1 shares edges with 8 Sc, and corners with 9 Sc (Sc–As/Te–Sc 84 to 180°). Through its 1 As and 3 Te, Sc2 shares edges with 5 Sc, and corners with 10 Sc (Sc–As/Te–Sc 84 to 180°). That count leaves out Ge.", "No lower state came from starting with parallel spins."]}, "run_times": {"relaxation_and_ground_state": ["The learned potential PET-MAD, first guess at the structure, which DFT may not use (8 atoms): 12 s on 4 vCPUs (AMD EPYC).", "r²SCAN single point, 4 runs (8 atoms): from 23 s (168 k-points, light settings) to 36 s (168 k-points, spin-polarised, light settings) on 4 vCPUs (Intel Xeon), summing to 1.9 min.", "r²SCAN single point (8 atoms, 480 k-points): 11 s on 16 vCPUs (Intel Xeon).", "r²SCAN relaxation (8 atoms, 224 k-points, 4 steps): 5 s on 16 vCPUs (AMD EPYC).", "r²SCAN single point with band energies (8 atoms, 240 k-points, bands at 324 k-points): 11 s on 16 vCPUs (Intel Xeon).", "r²SCAN single point with density of states (8 atoms, 96 k-points, 768-point k-mesh for the density of states): 8 s on 16 vCPUs (Intel Xeon).", "r²SCAN+SOC single point with density of states (8 atoms, 96 k-points, 768-point k-mesh for the density of states): 38 s on 16 vCPUs (Intel Xeon).", "Together these used 28 vCPU-minutes."]}}